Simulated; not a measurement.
{"material": "amorphous SiO₂/largely crystalline HfO₂ with an oxide layer of 50% In and 50% Sn", "family": "dipole layers between amorphous silica and largely crystalline hafnia", "design": {"dopant": "Sn", "codopant": "In", "share": 50}, "added_cations_1e14_per_cm2": {"In": 3.63, "Sn": 3.63}, "method": "Learned potentials made this structure. NEP89 quenched the two films, and PET-MAD relaxed them, and then, with every mass set to 25 u, melted the middle of the stack at 5000 K, held it at 3200 K for 4.5 ps, cooled it to 1400 K in 9 ps and then to 100 K, and relaxed it. r²SCAN at 500 eV (PAW, Γ point, dipole correction) then relaxed it for up to 12 steps, towards 0.12 eV/Å. Atoms tagged 0 stayed where the potentials put them, and those tagged 2 moved as one body. The undoped stacks' and crystalline oxides' values were calculated beforehand in the DFT code, with the same PAW files. A threshold shift is the vacuum step of a blank, which is the same stack with a layer of HfO₂, less this stack's.", "check_against_measurements": "This method missed its check: for six elements, differences between mean shifts were 0.32 V off, where 0.25 was allowed and predicting no change gives 0.44. That supports a large change's direction, and not its size. The other quantities are unchecked. No measured shift was compared for In. No measured shift was compared for Sn.", "limits": "There is no silicon channel, gate metal or fixed charge, and the layer was put at the interface by hand. The potentials have no explicit long-range electrostatics. PET-MAD's energies favour large dipoles more than r²SCAN's do, so it probably exaggerates differences between layers. The slab's free faces can set its gap. The melt's height is fixed by an assumed volume for each oxide, which the added thickness mostly repeats.", "note": "This is one small glass. Its step scatters from glass to glass by 0.6 to 1.2 V, depending on the layer, so only the mean of many is a prediction. A state's shares are as the DFT code divides it among the atoms, and another division would give other shares.", "zero_of_the_shifts": "The blank only adds HfO₂ to HfO₂, which should shift nothing, yet its vacuum step lies 0.26 ± 0.05 V from that of the stack with no layer, for an unknown cause. So the zero of these shifts is unsure by about that much, and those from the blank were mostly more negative than the measured ones. This layer's mean shift is negative from the blank and positive from the stack with no layer, so the calculation doesn't show which way it moves a threshold.", "threshold_shift_of_all_cells_V": {"mean": -0.106, "standard_error": 0.069, "cells": 125, "mean_from_the_stack_with_no_layer": 0.149}, "r2SCAN": {"vacuum_step_hafnia_less_silica_eV": -1.85, "slab_gap_eV": 2.538, "highest_filled_state_shares": {"Si": 0.02, "O": 0.95, "Hf": 0.02, "Sn": 0.0, "In": 0.01}, "lowest_empty_state_shares": {"Si": 0.02, "O": 0.56, "Hf": 0.03, "Sn": 0.22, "In": 0.17}, "threshold_shift_V": 0.477, "largest_force_left_eV_per_angstrom": 0.721, "dopants": {"In": {"effective_coordination_number": 4.73, "oxygen_bond_angstrom": 2.154, "share_of_its_oxygens_on_Si": 0.33, "share_of_its_oxygens_on_Hf": 0.56}, "Sn": {"effective_coordination_number": 4.39, "oxygen_bond_angstrom": 1.998, "share_of_its_oxygens_on_Si": 0.44, "share_of_its_oxygens_on_Hf": 0.44}}, "Si_O_Si_bridges": 42, "oxygens_on_one_Si": 13, "O_O_bonds": 0}, "structure_from_the_learned_potentials": {"cell_angstrom": [10.5, 10.5, 29.0], "elements": "Si Si Si O Si O Si O O O O Si Si Si Si O O Si O Si Si O O Si O Si O O Si O O Si O Si O Si Si O Si Si Si O O O O O O O O Si O O O O Si O O O O O O O O O O O O O O O O O O Hf Hf O O O O O O O O O Hf O O O O O O O O Hf O O O Hf O Hf O O Hf O Hf Hf Hf O O O Hf O O Hf Hf O O Hf O O Hf Hf O O O Hf Hf O O Hf Hf O Hf O O O O Hf Hf O O Hf O O O Sn O Sn O Sn O O O O O Sn O O In In In In O O O O", "tags": "1011110001110111010111011010011010000100011100000101010010010000010101112111121121112221222121112212112211222222221122221121211112112121121212211111111111111111111111", "positions_angstrom": [[3.037, 7.252, 11.392], [4.583, 10.281, 6.114], [6.016, 7.647, 11.075], [8.713, 10.271, 11.987], [7.104, 10.076, 12.243], [8.214, 3.982, 10.095], [7.96, 3.932, 8.5], [3.571, 0.845, 5.356], [2.392, 4.998, 7.618], [3.522, 2.854, 14.461], [5.95, 6.942, 9.637], [7.492, 7.542, 13.501], [2.43, 1.911, 5.873], [1.131, 2.472, 11.237], [3.928, 2.541, 10.384], [3.404, 0.954, 10.085], [4.439, 0.126, 7.717], [1.961, 2.532, 14.352], [9.932, 1.533, 7.372], [9.283, 4.724, 11.068], [9.784, 10.399, 10.763], [4.612, 7.31, 11.802], [4.771, 2.489, 8.894], [2.316, 6.761, 14.29], [4.746, 3.021, 11.637], [3.667, 1.329, 8.518], [2.963, 6.574, 9.888], [2.744, 3.464, 5.445], [8.448, 7.494, 6.671], [1.634, 2.154, 12.762], [1.5, 1.292, 15.314], [3.612, 7.319, 6.401], [2.277, 6.478, 12.648], [7.721, 10.218, 5.932], [0.664, 5.128, 5.752], [2.115, 6.365, 8.449], [6.062, 6.389, 8.139], [8.877, 4.708, 12.644], [2.249, 4.91, 5.993], [8.604, 1.15, 8.226], [9.87, 1.815, 5.768], [2.4, 3.145, 10.435], [10.129, 8.868, 10.216], [9.306, 6.283, 10.51], [9.361, 3.34, 5.431], [0.924, 1.578, 5.304], [7.606, 2.42, 8.041], [9.434, 7.773, 7.948], [8.337, 8.736, 5.63], [9.941, 7.405, 9.473], [4.711, 6.505, 7.279], [4.024, 0.279, 13.867], [7.852, 10.403, 7.545], [6.979, 9.11, 13.566], [9.651, 4.77, 6.174], [9.295, 4.494, 7.747], [0.665, 6.468, 9.041], [6.132, 10.405, 5.587], [3.072, 6.178, 5.345], [9.036, 7.481, 13.869], [4.128, 8.732, 5.815], [7.008, 7.414, 7.364], [8.808, 6.131, 5.84], [6.715, 4.896, 8.129], [2.352, 7.602, 7.41], [0.494, 9.984, 13.27], [8.712, 0.802, 5.189], [2.532, 8.805, 11.452], [2.51, 1.845, 7.5], [8.865, 0.718, 9.71], [7.173, 7.007, 11.998], [0.066, 3.688, 11.084], [8.682, 1.675, 23.738], [3.259, 6.91, 19.714], [8.3, 10.42, 19.711], [6.874, 10.333, 18.213], [6.404, 0.948, 12.606], [8.651, 3.425, 21.783], [9.997, 6.853, 17.888], [6.525, 3.449, 14.077], [0.997, 8.661, 23.811], [4.525, 8.721, 20.062], [9.785, 5.191, 20.1], [4.522, 1.509, 20.082], [4.806, 5.163, 22.268], [8.685, 8.667, 23.747], [8.649, 10.414, 21.791], [8.931, 2.057, 15.016], [5.926, 3.416, 21.971], [3.436, 1.667, 23.75], [8.654, 6.925, 21.782], [9.629, 0.164, 18.214], [0.681, 6.919, 21.982], [3.117, 3.438, 19.642], [5.852, 1.673, 16.262], [2.081, 5.335, 19.545], [3.437, 8.658, 23.738], [7.395, 6.916, 23.364], [1.645, 0.056, 18.079], [10.062, 5.171, 22.269], [4.604, 3.394, 18.349], [7.254, 1.707, 19.878], [7.39, 3.42, 23.364], [3.402, 6.896, 21.79], [8.489, 6.887, 19.626], [3.114, 10.423, 19.575], [10.062, 8.666, 22.28], [3.396, 10.42, 21.793], [3.397, 3.407, 21.784], [3.435, 5.154, 23.744], [10.062, 1.668, 22.276], [0.995, 1.669, 23.806], [0.992, 5.169, 23.802], [7.393, 10.418, 23.372], [5.868, 8.591, 18.458], [5.822, 4.999, 16.489], [0.674, 3.418, 21.985], [2.146, 10.414, 23.381], [6.246, 8.664, 23.795], [0.675, 10.416, 21.998], [8.446, 3.402, 19.675], [5.815, 5.119, 18.516], [6.241, 5.167, 23.793], [2.041, 8.424, 19.251], [8.682, 5.175, 23.734], [5.147, 2.268, 13.399], [5.782, 1.638, 18.403], [7.105, 3.348, 17.97], [7.299, 8.597, 19.978], [2.145, 6.91, 23.374], [0.325, 8.997, 18.149], [9.806, 8.664, 19.955], [4.805, 1.668, 22.273], [7.064, 6.931, 18.124], [6.243, 1.673, 23.797], [9.803, 1.72, 20.2], [2.018, 1.66, 19.992], [4.813, 8.662, 22.271], [0.555, 1.734, 18.57], [5.921, 10.417, 21.987], [1.011, 6.406, 15.142], [2.146, 3.414, 23.372], [5.927, 6.913, 21.973], [4.536, 5.176, 20.177], [2.798, 8.33, 14.522], [9.586, 3.798, 14.218], [8.732, 4.798, 15.714], [2.407, 9.754, 13.184], [0.985, 3.806, 14.625], [7.089, 3.444, 15.923], [4.352, 0.013, 17.95], [6.659, 6.672, 14.551], [6.365, 9.25, 11.015], [9.725, 3.294, 18.128], [3.53, 5.907, 14.971], [5.121, 6.69, 15.694], [0.533, 0.981, 10.848], [4.495, 6.79, 18.108], [0.474, 4.991, 18.253], [9.657, 6.985, 15.687], [10.192, 0.275, 14.963], [4.66, 10.434, 15.792], [7.306, 5.125, 19.884], [5.388, 8.571, 16.367], [1.776, 3.31, 18.075], [10.216, 9.037, 16.223]]}, "structure_after_r2SCAN": {"cell_angstrom": [10.5, 10.5, 29.0], "elements": "Si Si Si O Si O Si O O O O Si Si Si Si O O Si O Si Si O O Si O Si O O Si O O Si O Si O Si Si O Si Si Si O O O O O O O O Si O O O O Si O O O O O O O O O O O O O O O O O O Hf Hf O O O O O O O O O Hf O O O O O O O O Hf O O O Hf O Hf O O Hf O Hf Hf Hf O O O Hf O O Hf Hf O O Hf O O Hf Hf O O O Hf Hf O O Hf Hf O Hf O O O O Hf Hf O O Hf O O O Sn O Sn O Sn O O O O O Sn O O In In In In O O O O", "tags": "1011110001110111010111011010011010000100011100000101010010010000010101112111121121112221222121112212112211222222221122221121211112112121121212211111111111111111111111", "positions_angstrom": [[3.099, 7.288, 11.079], [4.583, 10.281, 6.114], [6.052, 7.778, 10.972], [8.79, 10.634, 12.072], [7.158, 10.283, 12.038], [8.221, 4.025, 10.092], [7.96, 3.932, 8.5], [3.571, 0.845, 5.356], [2.392, 4.998, 7.618], [3.456, 2.701, 14.41], [5.947, 6.952, 9.623], [7.741, 7.784, 13.234], [2.43, 1.911, 5.873], [1.134, 2.757, 10.999], [3.874, 2.713, 10.298], [3.333, 1.084, 10.126], [4.439, 0.126, 7.717], [1.898, 2.536, 14.162], [9.932, 1.533, 7.372], [9.237, 4.945, 10.948], [9.953, 10.585, 10.821], [4.589, 7.666, 11.672], [4.771, 2.489, 8.894], [2.455, 7.023, 13.927], [4.578, 3.202, 11.603], [3.667, 1.329, 8.518], [3.176, 6.397, 9.734], [2.744, 3.464, 5.445], [8.448, 7.494, 6.671], [1.583, 2.357, 12.532], [1.118, 1.314, 14.941], [3.612, 7.319, 6.401], [2.268, 6.628, 12.33], [7.721, 10.218, 5.932], [0.664, 5.128, 5.752], [2.115, 6.365, 8.449], [6.062, 6.389, 8.139], [8.915, 5.031, 12.536], [2.249, 4.91, 5.993], [8.604, 1.15, 8.226], [9.87, 1.815, 5.768], [2.392, 3.396, 10.192], [10.123, 9.027, 10.209], [9.156, 6.458, 10.354], [9.361, 3.34, 5.431], [0.924, 1.578, 5.304], [7.606, 2.42, 8.041], [9.434, 7.773, 7.948], [8.337, 8.736, 5.63], [9.959, 7.585, 9.465], [4.711, 6.505, 7.279], [3.965, 0.398, 13.264], [7.852, 10.403, 7.545], [7.054, 9.283, 13.348], [9.651, 4.77, 6.174], [9.295, 4.494, 7.747], [0.775, 6.674, 9.247], [6.132, 10.405, 5.587], [3.072, 6.178, 5.345], [9.326, 7.853, 13.242], [4.128, 8.732, 5.815], [7.008, 7.414, 7.364], [8.808, 6.131, 5.84], [6.715, 4.896, 8.129], [2.352, 7.602, 7.41], [0.575, 10.152, 12.367], [8.712, 0.802, 5.189], [2.496, 8.781, 10.777], [2.51, 1.845, 7.5], [8.834, 0.699, 9.726], [7.04, 7.018, 11.994], [0.108, 4.02, 11.046], [8.779, 1.58, 22.982], [3.347, 6.818, 18.949], [8.428, 10.364, 18.968], [6.985, 10.272, 17.493], [6.322, 1.094, 12.282], [8.749, 3.33, 21.027], [10.08, 6.831, 17.242], [6.554, 3.691, 13.568], [1.095, 8.566, 23.055], [4.628, 8.632, 19.33], [9.928, 5.072, 19.324], [4.633, 1.404, 19.352], [4.904, 5.068, 21.511], [8.783, 8.572, 22.991], [8.746, 10.319, 21.035], [8.925, 2.096, 14.355], [6.024, 3.321, 21.215], [3.534, 1.572, 22.994], [8.752, 6.83, 21.026], [9.738, 0.06, 17.455], [0.779, 6.824, 21.226], [3.183, 3.362, 18.86], [5.932, 1.607, 15.462], [2.175, 5.276, 18.603], [3.535, 8.563, 22.982], [7.493, 6.821, 22.608], [1.777, -0.096, 17.317], [10.159, 5.076, 21.513], [4.71, 3.303, 17.634], [7.359, 1.626, 19.165], [7.488, 3.325, 22.608], [3.5, 6.801, 21.034], [8.634, 6.783, 18.884], [3.197, 10.328, 18.834], [10.159, 8.571, 21.524], [3.494, 10.325, 21.037], [3.495, 3.312, 21.028], [3.533, 5.059, 22.988], [10.16, 1.573, 21.52], [1.092, 1.574, 23.05], [1.09, 5.074, 23.046], [7.491, 10.323, 22.616], [6.008, 8.531, 17.791], [5.978, 4.883, 15.84], [0.772, 3.323, 21.229], [2.244, 10.319, 22.625], [6.344, 8.569, 23.039], [0.773, 10.321, 21.242], [8.615, 3.295, 18.932], [5.936, 5.008, 17.86], [6.338, 5.072, 23.037], [2.143, 8.329, 18.526], [8.78, 5.08, 22.978], [5.16, 2.371, 13.276], [5.881, 1.548, 17.685], [7.218, 3.231, 17.295], [7.445, 8.527, 19.256], [2.243, 6.815, 22.618], [0.41, 8.89, 17.4], [9.939, 8.607, 19.241], [4.903, 1.573, 21.517], [7.145, 6.839, 17.443], [6.341, 1.578, 23.04], [9.938, 1.617, 19.418], [2.117, 1.574, 19.175], [4.911, 8.567, 21.515], [0.694, 1.61, 17.694], [6.018, 10.322, 21.231], [1.234, 6.642, 14.896], [2.243, 3.319, 22.616], [6.025, 6.818, 21.217], [4.602, 5.091, 19.441], [2.723, 8.657, 13.959], [9.802, 3.796, 13.764], [9.015, 4.78, 15.316], [2.505, 9.89, 12.385], [1.103, 3.941, 14.486], [7.34, 3.385, 15.306], [4.433, -0.018, 17.235], [7.361, 6.98, 14.6], [6.621, 9.318, 10.802], [9.84, 3.156, 17.344], [3.789, 6.266, 14.405], [5.482, 6.657, 15.214], [0.517, 1.364, 10.459], [4.629, 6.694, 17.374], [0.559, 4.884, 17.277], [9.662, 6.912, 15.067], [10.023, 0.088, 14.141], [4.631, 10.322, 15.12], [7.44, 5.017, 19.177], [5.456, 8.572, 15.746], [1.903, 3.199, 17.261], [10.189, 8.998, 15.504]]}, "run_times": ["melt and quench of 2 cells with the learned potential PET-MAD, 64 runs (166 atoms): 2,500 to 6,075 s each on 4 vCPUs (AMD EPYC, Intel Xeon).", "r²SCAN relaxation, 127 runs (166 atoms): 131 to 1,155 s each on 16 vCPUs (AMD EPYC, Intel Xeon).", "HSE06 single point, 4 runs (166 atoms): 437 to 1,219 s each on 16 vCPUs (AMD EPYC, Intel Xeon)."]}